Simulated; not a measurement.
{"material": "amorphous SiO₂/largely crystalline HfO₂ with an oxide layer of 75% Na and 25% Ta", "family": "dipole layers between amorphous silica and largely crystalline hafnia", "design": {"dopant": "Na", "codopant": "Ta", "share": 25}, "added_cations_1e14_per_cm2": {"Na": 5.44, "Ta": 1.81}, "method": "Learned potentials made this structure. NEP89 quenched the two films, and PET-MAD relaxed them, and then, with every mass set to 25 u, melted the middle of the stack at 5000 K, held it at 3200 K for 4.5 ps, cooled it to 1400 K in 9 ps and then to 100 K, and relaxed it. r²SCAN at 500 eV (PAW, Γ point, dipole correction) then relaxed it for up to 12 steps, towards 0.12 eV/Å. Atoms tagged 0 stayed where the potentials put them, and those tagged 2 moved as one body. The undoped stacks' and crystalline oxides' values were calculated beforehand in the DFT code, with the same PAW files. A threshold shift is the vacuum step of a blank, which is the same stack with a layer of HfO₂, less this stack's.", "check_against_measurements": "This method missed its check: for six elements, differences between mean shifts were 0.32 V off, where 0.25 was allowed and predicting no change gives 0.44. That supports a large change's direction, and not its size. The other quantities are unchecked. No measured shift was compared for Na.", "limits": "There is no silicon channel, gate metal or fixed charge, and the layer was put at the interface by hand. The potentials have no explicit long-range electrostatics. PET-MAD's energies favour large dipoles more than r²SCAN's do, so it probably exaggerates differences between layers. The slab's free faces can set its gap. The melt's height is fixed by an assumed volume for each oxide, which the added thickness mostly repeats.", "note": "This is one small glass. Its step scatters from glass to glass by 0.6 to 1.2 V, depending on the layer, so only the mean of many is a prediction. A state's shares are as the DFT code divides it among the atoms, and another division would give other shares.", "zero_of_the_shifts": "The blank only adds HfO₂ to HfO₂, which should shift nothing, yet its vacuum step lies 0.26 ± 0.05 V from that of the stack with no layer, for an unknown cause. So the zero of these shifts is unsure by about that much, and those from the blank were mostly more negative than the measured ones.", "threshold_shift_of_all_cells_V": {"mean": -1.334, "standard_error": 0.088, "cells": 127, "mean_from_the_stack_with_no_layer": -1.066}, "r2SCAN": {"vacuum_step_hafnia_less_silica_eV": -0.74, "slab_gap_eV": 4.071, "highest_filled_state_shares": {"O": 0.96, "Si": 0.0, "Hf": 0.04, "Na": 0.0, "Ta": 0.0}, "lowest_empty_state_shares": {"O": 0.39, "Si": 0.01, "Hf": 0.15, "Na": 0.05, "Ta": 0.4}, "threshold_shift_V": -0.682, "largest_force_left_eV_per_angstrom": 0.192, "dopants": {"Na": {"effective_coordination_number": 3.8, "oxygen_bond_angstrom": 2.315, "share_of_its_oxygens_on_Si": 0.47, "share_of_its_oxygens_on_Hf": 0.63}, "Ta": {"effective_coordination_number": 4.85, "oxygen_bond_angstrom": 1.949, "share_of_its_oxygens_on_Si": 0.0, "share_of_its_oxygens_on_Hf": 0.91}}, "Si_O_Si_bridges": 46, "oxygens_on_one_Si": 5, "O_O_bonds": 0}, "structure_from_the_learned_potentials": {"cell_angstrom": [10.5, 10.5, 29.0], "elements": "O O Si O O O O O O Si Si O Si Si Si O O O Si O O O Si O O O Si Si O O Si O O O Si O Si O O Si O O O O O Si O Si O Si Si O O Si Si Si O O O O O Si O O O O Si Si O O O O Hf Hf O Hf O O Hf O Hf O O Hf Hf O Hf O Hf O O O O O O Hf O O O O O Hf O Hf O O Hf Hf O O Hf O O O O O O O O O Hf O O O O Hf O O Hf Hf Hf O O Hf O Hf Hf O O O O O Hf O Na Na O Na Na O O O O O Na O O Ta Ta Na", "tags": "1000010001111101010001000001111010010001110111011001110010010001001010101112121211112221212222111111221111212121222121221211221211112222222211221111111111111111", "positions_angstrom": [[5.371, 4.505, 10.373], [2.27, 1.735, 8.604], [4.449, 5.534, 6.406], [8.019, 7.15, 5.414], [8.524, 3.012, 6.638], [10.475, 4.943, 10.766], [5.318, 6.712, 5.666], [0.569, 9.319, 8.854], [6.514, 10.289, 7.904], [3.006, 0.791, 9.721], [2.406, 7.753, 11.882], [5.732, 8.477, 9.77], [2.819, 4.125, 15.189], [2.301, 0.335, 12.552], [6.81, 8.898, 8.722], [1.704, 3.333, 16.128], [5.598, 1.404, 6.041], [8.321, 9.064, 9.368], [6.651, 0.181, 6.306], [6.735, 7.722, 7.612], [9.37, 0.597, 8.057], [3.907, 0.648, 12.818], [8.494, 4.187, 7.751], [1.124, 5.967, 8.529], [9.398, 8.479, 7.105], [2.342, 7.92, 7.383], [1.857, 1.486, 7.016], [9.11, 4.135, 10.382], [4.523, 0.95, 10.315], [2.437, 6.58, 13.001], [7.559, 2.581, 12.434], [7.057, 4.287, 8.451], [4.7, 5.175, 12.63], [2.818, 5.676, 6.312], [5.484, 4.293, 8.796], [2.475, 4.051, 13.565], [4.62, 2.615, 6.539], [8.17, 0.663, 5.869], [8.886, 5.684, 7.335], [5.445, 8.099, 11.279], [2.051, 9.173, 12.536], [6.342, 6.859, 11.821], [1.88, 10.378, 6.784], [3.88, 7.793, 11.265], [8.846, 2.83, 11.404], [1.248, 5.761, 10.168], [4.791, 5.529, 8.002], [3.104, 5.148, 12.479], [5.755, 9.519, 12.058], [1.972, 9.331, 8.018], [1.638, 6.504, 7.063], [7.853, 5.104, 10.739], [1.223, 0.858, 13.553], [6.264, 5.151, 11.606], [9.27, 1.555, 6.734], [6.573, 7.714, 5.992], [1.313, 7.292, 10.769], [0.367, 1.914, 6.457], [4.869, 4.063, 5.807], [6.418, 1.55, 11.895], [4.868, 2.918, 8.14], [9.285, 6.987, 6.452], [3.149, 9.836, 9.01], [6.837, 4.025, 12.714], [9.59, 3.572, 8.779], [6.321, 9.27, 5.519], [5.156, 0.56, 11.769], [9.541, 9.507, 8.361], [2.03, 0.829, 11.014], [3.066, 2.214, 6.219], [2.513, 4.992, 10.931], [0.346, 6.641, 6.061], [4.779, 4.819, 19.338], [7.413, 2.054, 18.383], [3.742, 3.336, 18.666], [3.166, 0.821, 22.049], [9.745, 2.078, 15.907], [8.416, 9.913, 21.57], [1.285, 6.842, 19.369], [6.664, 7.508, 23.584], [3.284, 2.067, 17.229], [6.676, 6.087, 19.938], [5.187, 5.958, 17.76], [5.151, 10.034, 19.435], [10.165, 6.068, 22.06], [3.162, 4.694, 23.534], [8.419, 3.404, 23.157], [10.072, 5.88, 19.948], [4.917, 8.656, 23.154], [3.135, 6.075, 19.913], [1.417, 7.185, 21.768], [4.914, 1.939, 21.763], [4.916, 7.187, 21.765], [3.164, 9.945, 23.517], [7.53, 7.049, 15.292], [8.72, 9.572, 19.344], [9.149, 3.259, 18.488], [4.81, 0.735, 17.771], [3.652, 8.349, 15.603], [6.823, 8.733, 19.688], [10.164, 7.507, 23.583], [3.166, 6.068, 22.06], [10.129, 0.547, 19.911], [10.309, 3.646, 16.81], [3.249, 0.181, 19.938], [2.12, 8.395, 18.161], [6.665, 6.071, 22.057], [2.028, 7.293, 16.382], [10.17, 2.254, 23.577], [6.641, 0.807, 19.876], [8.416, 8.658, 23.155], [2.896, 5.682, 15.581], [8.421, 4.663, 21.577], [1.42, 1.938, 21.758], [1.411, 9.91, 21.57], [6.61, 3.656, 19.336], [6.668, 9.95, 23.526], [8.356, 0.328, 17.765], [4.921, 9.911, 21.571], [10.17, 4.697, 23.534], [1.386, 10.188, 19.306], [3.166, 2.251, 23.584], [1.639, 1.054, 17.868], [8.949, 9.793, 14.83], [4.911, 4.661, 21.578], [4.915, 3.404, 23.158], [8.109, 5.799, 17.729], [6.666, 4.697, 23.528], [8.341, 4.854, 19.489], [6.623, 7.291, 18.266], [8.123, 0.829, 15.551], [0.003, 8.557, 19.477], [8.414, 7.187, 21.766], [10.168, 0.819, 22.05], [6.666, 2.257, 23.579], [1.416, 8.654, 23.155], [6.666, 0.822, 22.052], [3.168, 7.505, 23.586], [10.165, 9.948, 23.525], [8.417, 1.938, 21.764], [0.235, 7.704, 15.628], [5.2, 8.759, 17.774], [1.418, 3.403, 23.156], [1.416, 4.659, 21.575], [7.241, 8.756, 13.797], [0.943, 0.571, 15.712], [9.623, 5.103, 15.737], [5.068, 6.401, 15.353], [6.15, 3.419, 14.858], [3.313, 0.594, 15.724], [8.047, 2.013, 13.839], [8.462, 8.189, 17.679], [1.056, 5.948, 17.642], [6.909, 2.291, 16.582], [0.077, 2.699, 13.257], [4.11, 3.316, 15.686], [6.179, 10.242, 15.265], [4.631, 9.885, 16.194], [9.028, 6.896, 16.275], [0.124, 9.162, 13.709]]}, "structure_after_r2SCAN": {"cell_angstrom": [10.5, 10.5, 29.0], "elements": "O O Si O O O O O O Si Si O Si Si Si O O O Si O O O Si O O O Si Si O O Si O O O Si O Si O O Si O O O O O Si O Si O Si Si O O Si Si Si O O O O O Si O O O O Si Si O O O O Hf Hf O Hf O O Hf O Hf O O Hf Hf O Hf O Hf O O O O O O Hf O O O O O Hf O Hf O O Hf Hf O O Hf O O O O O O O O O Hf O O O O Hf O O Hf Hf Hf O O Hf O Hf Hf O O O O O Hf O Na Na O Na Na O O O O O Na O O Ta Ta Na", "tags": "1000010001111101010001000001111010010001110111011001110010010001001010101112121211112221212222111111221111212121222121221211221211112222222211221111111111111111", "positions_angstrom": [[5.377, 4.466, 10.371], [2.27, 1.735, 8.604], [4.449, 5.534, 6.406], [8.019, 7.15, 5.414], [8.524, 3.012, 6.638], [10.458, 5.016, 10.749], [5.318, 6.712, 5.666], [0.569, 9.319, 8.854], [6.514, 10.289, 7.904], [3.034, 0.8, 9.711], [2.393, 7.877, 11.851], [5.724, 8.52, 9.768], [2.869, 4.724, 15.328], [2.341, 0.429, 12.544], [6.81, 8.898, 8.722], [1.745, 4.028, 16.31], [5.598, 1.404, 6.041], [8.322, 9.06, 9.36], [6.651, 0.181, 6.306], [6.735, 7.722, 7.612], [9.37, 0.597, 8.057], [3.955, 0.681, 12.81], [8.494, 4.187, 7.751], [1.124, 5.967, 8.529], [9.398, 8.479, 7.105], [2.342, 7.92, 7.383], [1.857, 1.486, 7.016], [9.118, 4.172, 10.361], [4.559, 0.943, 10.295], [2.477, 6.723, 12.961], [7.628, 2.583, 12.392], [7.057, 4.287, 8.451], [4.726, 5.191, 12.598], [2.818, 5.676, 6.312], [5.484, 4.293, 8.796], [2.517, 4.342, 13.741], [4.62, 2.615, 6.539], [8.17, 0.663, 5.869], [8.886, 5.684, 7.335], [5.458, 8.134, 11.282], [1.996, 9.291, 12.506], [6.325, 6.859, 11.76], [1.88, 10.378, 6.784], [3.876, 7.949, 11.259], [8.877, 2.846, 11.336], [1.255, 5.813, 10.179], [4.791, 5.529, 8.002], [3.125, 5.276, 12.511], [5.811, 9.549, 12.063], [1.972, 9.331, 8.018], [1.638, 6.504, 7.063], [7.849, 5.123, 10.725], [1.318, 1.034, 13.564], [6.261, 5.151, 11.596], [9.27, 1.555, 6.734], [6.573, 7.714, 5.992], [1.336, 7.359, 10.727], [0.367, 1.914, 6.457], [4.869, 4.063, 5.807], [6.453, 1.562, 11.902], [4.868, 2.918, 8.14], [9.285, 6.987, 6.452], [3.149, 9.836, 9.01], [6.881, 4.013, 12.691], [9.59, 3.572, 8.779], [6.321, 9.27, 5.519], [5.193, 0.579, 11.75], [9.541, 9.507, 8.361], [2.075, 0.911, 11.007], [3.066, 2.214, 6.219], [2.494, 5.042, 10.982], [0.346, 6.641, 6.061], [5.002, 5.537, 19.441], [7.524, 2.782, 18.326], [3.955, 4.037, 18.816], [3.417, 1.58, 22.115], [9.884, 2.731, 15.686], [8.667, 10.671, 21.636], [1.524, 7.554, 19.443], [6.916, 8.266, 23.649], [3.46, 2.736, 17.432], [6.931, 6.798, 20.006], [5.388, 6.683, 17.877], [5.4, 10.789, 19.524], [10.416, 6.827, 22.126], [3.413, 5.453, 23.6], [8.67, 4.163, 23.222], [10.312, 6.592, 20.014], [5.168, 9.414, 23.22], [3.391, 6.818, 20.001], [1.668, 7.943, 21.834], [5.165, 2.698, 21.829], [5.167, 7.946, 21.831], [3.415, 10.704, 23.583], [7.408, 7.763, 15.61], [8.946, 10.331, 19.469], [9.268, 3.995, 18.356], [5.115, 1.505, 17.84], [3.917, 8.984, 15.69], [7.033, 9.467, 19.773], [10.415, 8.266, 23.649], [3.417, 6.826, 22.126], [10.366, 1.285, 19.979], [10.28, 4.395, 16.624], [3.492, 0.962, 19.986], [2.327, 9.118, 18.253], [6.916, 6.83, 22.123], [2.245, 7.943, 16.463], [10.421, 3.013, 23.642], [6.927, 1.545, 19.922], [8.667, 9.417, 23.221], [3.001, 6.31, 15.536], [8.672, 5.422, 21.643], [1.671, 2.697, 21.824], [1.662, 10.669, 21.636], [6.824, 4.385, 19.305], [6.919, 10.709, 23.592], [8.601, 1.082, 17.808], [5.172, 10.67, 21.637], [10.422, 5.455, 23.6], [1.619, 10.875, 19.402], [3.417, 3.01, 23.649], [1.819, 1.695, 17.938], [8.998, 9.898, 15.314], [5.162, 5.419, 21.643], [5.166, 4.162, 23.224], [8.395, 6.635, 17.838], [6.917, 5.456, 23.594], [8.593, 5.593, 19.506], [6.84, 8.008, 18.344], [8.343, 1.284, 15.684], [0.205, 9.28, 19.597], [8.665, 7.946, 21.832], [10.419, 1.578, 22.116], [6.917, 3.016, 23.645], [1.667, 9.413, 23.22], [6.917, 1.58, 22.117], [3.419, 8.263, 23.652], [10.416, 10.707, 23.591], [8.668, 2.697, 21.829], [0.532, 8.419, 15.701], [5.378, 9.501, 17.897], [1.67, 4.162, 23.222], [1.667, 5.418, 21.641], [7.156, 9.284, 13.958], [1.253, 1.261, 15.768], [9.731, 6.025, 15.727], [5.254, 6.836, 15.61], [5.921, 3.494, 14.674], [3.529, 1.282, 15.857], [8.254, 1.956, 13.718], [8.684, 8.988, 17.834], [1.38, 6.643, 17.741], [7.187, 2.86, 16.437], [0.124, 2.885, 13.281], [4.177, 3.976, 15.889], [6.365, 10.898, 15.338], [4.823, 10.541, 16.294], [9.111, 7.914, 16.267], [0.134, 9.607, 13.822]]}, "run_times": ["melt and quench of 2 cells with the learned potential PET-MAD, 64 runs (160 atoms): 1,994 to 6,026 s each on 4 vCPUs (AMD EPYC, Intel Xeon).", "r²SCAN relaxation, 127 runs (160 atoms): 106 to 1,113 s each on 16 vCPUs (AMD EPYC, Intel Xeon).", "HSE06 single point, 4 runs (160 atoms): 590 to 739 s each on 16 vCPUs (AMD EPYC, Intel Xeon)."]}